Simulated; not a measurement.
{"formula": "CuC2NH2Br", "space_group": "P-1", "property": "Seebeck coefficient against doping and temperature", "of": {"carriers": "holes"}, "method": {"name": "Boltzmann equation at a constant relaxation time, on HSE06's bands with spin–orbit coupling", "program": "The DFT code and BoltzTraP2 26.3.1", "known_error": "In our only tests with gaps over 1 eV in r²SCAN, on three oxides and TiCoSb, whose gaps reach 2.2 eV, it fell short of all 14 measured coefficients, typically by a third. Our tests had bands that were fitted to HSE06's levels at fewer k-points."}, "notes": ["Each mass is that of one parabolic band with as many holes and the same conductivity or Seebeck coefficient.", "While one sign of carrier conducts, the coefficient depends on how the relaxation time changes with energy, and not on its length. The second set of values has scattering in proportion to the density of states, which in doped crystals missed measurements by more, nearly always falling short, and sometimes had the wrong sign.", "The highest power factor is sought among the dopings of 10¹⁷ to 10²¹ per cm³ that give the coefficient the carriers' own sign, and leave the Fermi level within 0.5 eV of the gap.", "Doping only moves the Fermi level in the static crystal's bands, which is crude at 10²¹ per cm³. Phonon drag and polarons are left out, and whether the crystal can be so doped or so heated isn't calculated.", "The remaining notes are on the crystal's structure and ground state.", "r²SCAN binds monovalent Cu in halides too weakly against divalent Cu and the metal, by 0.3 to 0.5 eV for each Cu atom in our tests against measurement. So it makes the real CuCl, CuBr and CuI unstable, and halides with less Cu too stable.", "r²SCAN+rVV10 puts Cu's and Ag's filled d levels too high, so such a compound's gap is typically 0.6 to 1.1 eV too narrow, and can close."], "caution": "Some of these results are doubtful; see the notes after them.", "structure": {"cell": {"a": 3.772, "b": 6.897, "c": 7.734, "alpha": 109.03, "beta": 99.26, "gamma": 95.76}, "sites": [["Cu", "2i", 0.1986, 0.443, 0.3728], ["C", "2i", 0.1148, 0.8262, 0.0098], ["C", "2i", 0.1887, 0.0068, 0.1643], ["N", "2i", 0.0746, 0.1826, 0.1561], ["H", "2i", 0.2102, 0.6857, 0.0181], ["H", "2i", 0.3403, 0.0117, 0.2976], ["Br", "2i", 0.2698, 0.3325, 0.6508]], "relaxed_in": "r²SCAN+rVV10", "starting_structure": "a measured one from the Crystallography Open Database"}, "values": {"net_doping_per_cm3": [1e+18, 1e+19, 1e+20, 1e+21], "seebeck_coefficient_microvolt_per_K": {"300 K": [681, 483, 284, 78], "600 K": [717, 519, 319, 111], "900 K": [741, 542, 343, 141]}, "seebeck_coefficient_with_scattering_by_density_of_states_microvolt_per_K": {"300 K": [700, 501, 304, 105], "600 K": [735, 537, 337, 123], "900 K": [744, 546, 346, 133]}, "seebeck_coefficient_by_axis_microvolt_per_K": {"best conducting": {"300 K": [683, 485, 286, 79], "600 K": [718, 519, 320, 110], "900 K": [738, 540, 341, 136]}, "second": {"300 K": [616, 417, 216, -16], "600 K": [664, 465, 266, 89], "900 K": [825, 630, 466, 349]}, "third": {"300 K": [646, 447, 245, 6], "600 K": [782, 584, 392, 292], "900 K": [859, 658, 433, 224]}}, "conductivity_over_relaxation_time_1e18_per_ohm_m_s": {"300 K": [0.015, 0.15, 1.4, 13], "600 K": [0.013, 0.13, 1.3, 11], "900 K": [0.011, 0.11, 1.1, 9.5]}, "conductivity_over_relaxation_time_by_axis_1e18_per_ohm_m_s": {"best conducting": {"300 K": [0.042, 0.42, 4.2, 39], "600 K": [0.038, 0.38, 3.7, 34], "900 K": [0.032, 0.32, 3.1, 28]}, "second": {"300 K": [0.0011, 0.011, 0.098, 0.38], "600 K": [0.00056, 0.0055, 0.052, 0.29], "900 K": [0.00044, 0.0044, 0.044, 0.52]}, "third": {"300 K": [0.00032, 0.0032, 0.031, 0.16], "600 K": [0.00025, 0.0025, 0.025, 0.24], "900 K": [0.00039, 0.0039, 0.039, 0.33]}}, "undoped_seebeck_coefficient_microvolt_per_K": {"900 K": 339}, "undoped_seebeck_coefficient_with_scattering_by_density_of_states_microvolt_per_K": {"900 K": 581}, "undoped_seebeck_coefficient_by_axis_microvolt_per_K": {"best conducting": {"900 K": 892}, "second": {"900 K": -1132}, "third": {"900 K": -442}}, "undoped_conductivity_over_relaxation_time_1e18_per_ohm_m_s": {"900 K": 3.6e-05}, "undoped_conductivity_over_relaxation_time_by_axis_1e18_per_ohm_m_s": {"best conducting": {"900 K": 7.8e-05}, "second": {"900 K": 2.8e-05}, "third": {"900 K": 2.6e-06}}, "undoped_carriers_of_each_sign_per_cm3": {"900 K": 2100000000000000.0}, "fermi_level_below_the_valence_band_top_eV": {"300 K": [-0.15, -0.09, -0.03, 0.06], "600 K": [-0.34, -0.22, -0.1, 0.06], "900 K": [-0.54, -0.37, -0.18, 0.03]}, "conductivity_mass_in_electron_masses": {"300 K": [1.9, 1.9, 1.9, 2.2], "600 K": [2.2, 2.2, 2.2, 2.5], "900 K": [2.6, 2.6, 2.6, 3.0]}, "seebeck_mass_in_electron_masses": {"300 K": [4.3, 4.3, 4.1, 2.7], "600 K": [2.8, 2.8, 2.8, 2.0], "900 K": [2.3, 2.3, 2.2, 1.9]}, "highest_power_factor_over_relaxation_time_1e10_W_per_m_K2_s": {"300 K": 15, "600 K": 19, "900 K": 21}, "doping_at_that_power_factor_per_cm3": {"300 K": 3e+20, "600 K": 4e+20, "900 K": 6e+20}, "seebeck_coefficient_at_that_power_factor_microvolt_per_K": {"300 K": 183, "600 K": 190, "900 K": 192}, "gap_of_these_bands_eV": 2.06}, "ground_state": {"method": "r²SCAN+rVV10", "program": "dft", "energy_above_hull_meV_per_atom": 209, "magnetic_order": "none"}, "notes_on_the_results": {"notes": ["HSE06's levels were calculated at every k-point. A rough fit to them, from r²SCAN's bands, served only to choose the first of those k-points.", "The bands have a gap of 2.06 eV, against a gap of 1.03 eV in r²SCAN with spin–orbit coupling.", "Within 0.3 eV of their top, the valence bands have maxima at the zone-boundary point k = (0, 0, 0.5) (one valley) and at Γ (one valley, 0.26 eV lower). Here k is in the reciprocal axes of the conventional cell. Valleys with a barrier of under 15 meV between them count as one. Where two bands cross, the interpolation can make the crossing look like a valley.", "The sums count the calculated bands' states within 1.2 eV of the band edges, with BoltzTraP2's limit on the Fermi function's argument (fd._FD_XMAX) set to 60. For the second set, our script finds the mean squared velocity at each energy in bins of 0.005 meV, on up to eight randomly shifted k-meshes.", "BoltzTraP2 interpolated the bands from 352 k-points that symmetry leaves distinct, and misses further points near the edges by about 1 meV. As a check, the sums were repeated with those further points in the interpolation, with other random shifts. That changes the given tables of Seebeck coefficients and conductivities by 1% or less, with a coefficient's size taken as at least 86 μV/K and at most 500.", "The undoped values hang on the gap, and the coefficient above all on the assumption that electrons and holes have the same relaxation time. At 900 K they hold only for a perfect crystal, since a real one's defects can outnumber so few carriers. At 300 and 600 K so few carriers cross the gap that they aren't given.", "The values without an axis are for grains of all orientations side by side. In so low a symmetry the axes are the conductivity's principal ones, which are found anew at each doping and temperature. It can conduct under 5% as well along the second and along the third as it does at best, so the coefficient there is of little use."]}, "run_times": {"this_property": ["r²SCAN single point (14 atoms, 54 k-points): 9 s on 4 vCPUs (AMD EPYC).", "r²SCAN single point (14 atoms, 240 k-points): 10 s on 16 vCPUs (AMD EPYC).", "r²SCAN single point with band energies, 2 runs (14 atoms, 54 k-points): 5 s (bands at 67 k-points) and 6 s (bands at 200 k-points) on 16 vCPUs (AMD EPYC).", "r²SCAN+SOC single point with band energies, 7 runs (14 atoms, 54 k-points): from 11 s (bands at 16 k-points) to 33 s (bands at 127 k-points) on 16 vCPUs (AMD EPYC), summing to 2.6 min.", "Gaussian-process model of a hybrid's correction to the bands, 5 runs: 2 to 5 s each on 4 vCPUs, summing to 18 s.", "HSE06+SOC single point with band energies, 4 runs (14 atoms, 30 k-points, light settings): from 67 s (bands at 16 k-points) to 85 s (bands at 20 k-points) on 16 vCPUs, summing to 5.0 min.", "HSE06+SOC single point with band energies, 5 runs (14 atoms, 30 k-points, light settings): from 96 s (bands at 12 k-points) to 12 min (bands at 164 k-points) on 16 vCPUs (Intel Xeon), summing to 44 min.", "BoltzTraP2, band interpolation and Boltzmann transport, 2 runs (14 atoms, 6 bands): 15 s (352 irreducible k-points) and 16 s (392 irreducible k-points) on 4 vCPUs (AMD EPYC).", "BoltzTraP2, band interpolation and search for valleys (14 atoms, 6 bands, 352 irreducible k-points): 4 s on 4 vCPUs (AMD EPYC).", "Together these used 14 vCPU-hours."]}}